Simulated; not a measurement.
{"formula": "Ti11Co4Pt9", "space_group": "P2/m", "property": "orbital make-up of the electronic states", "method": {"name": "r²SCAN, with Löwdin's projections of the states", "program": "our DFT code", "known_error": "In our tests on 61 crystals, our DFT code and VASP agreed within 0.05 eV on a centre and 1 point on a share nine times in ten, but another choice of orbitals often changes a share by 10 to 60% of itself, and typically moves a centre by 0.1 eV, or by 0.3 for an early metal's d and 0.7 for a metal's p."}, "notes": ["Our DFT code projects the states on free atoms' orbitals, made orthogonal by Löwdin's method, and our own script averages over energy, so counts and shares are approximate.", "A shell's centre is the mean energy of the middle 80% of its filled states, over all its element's atoms, and its marks are the means around their 10% and 90% points. Its count includes its share of the bonds, so a formally empty shell has one too.", "Energies are from the Fermi level, and states are counted down to −12 eV, or −17 for Ti 3d. A shell may have gaps between its marks, so its centre is a mean and needn't be a level. Weight in a distant band can pull a mark far out, and the centre too.", "Densities of states are of both spins, and are converged to about 5%, except beside narrow peaks and in dips. Those at the Fermi level are averaged over about 0.1 eV, so beside a steep edge they take in its tail.", "The rest of the states lies in shells that aren't named, such as most elements' outer s, or in no orbital, as between the atoms. Most metals' empty p shells aren't projected on, so their neighbours' counts and shares take in part of that weight.", "These states are calculated without spin–orbit coupling, which would split Pt 5d.", "The remaining notes are on the crystal's structure and ground state.", "r²SCAN puts the magnetic metals Cr, Fe and Co too low in energy beside many of their compounds, so one that has been made can seem unstable, most of all where that element is among its competing phases.", "r²SCAN can give a metal moments that are too large, or that the real one lacks, and can choose the wrong order."], "caution": "The crystal's structure or ground state is in some doubt; see the notes after the results.", "structure": {"cell": {"a": 11.396, "b": 2.843, "c": 11.492, "beta": 110.47}, "sites": [["Ti", "1a", 0, 0, 0], ["Ti", "2m", 0.072, 0, 0.4214], ["Ti", "2m", 0.1588, 0, 0.8538], ["Ti", "2m", 0.3072, 0, 0.3114], ["Ti", "2m", 0.3692, 0, 0.6334], ["Ti", "2m", 0.4152, 0, 0.0727], ["Co", "2n", 0.2496, 0.5, 0.4566], ["Co", "2n", 0.4531, 0.5, 0.2522], ["Pt", "1h", 0.5, 0.5, 0.5], ["Pt", "2n", 0.0661, 0.5, 0.225], ["Pt", "2n", 0.1499, 0.5, 0.6405], ["Pt", "2n", 0.2203, 0.5, 0.0814], ["Pt", "2n", 0.3669, 0.5, 0.8493]], "relaxed_in": "r²SCAN", "starting_structure": "a calculated one from the Alexandria database"}, "values": {"filled_shells": {"Ti 3d": {"electrons_per_atom": 2.9, "centre_eV": -2.34, "lower_mark_eV": -5.3, "upper_mark_eV": -0.3}, "Co 3d": {"electrons_per_atom": 7.9, "centre_eV": -2.13, "lower_mark_eV": -3.9, "upper_mark_eV": -1.1}, "Pt 5d": {"electrons_per_atom": 8.9, "centre_eV": -4.09, "lower_mark_eV": -5.6, "upper_mark_eV": -2.0}}, "states_at_the_fermi_level_per_eV_per_atom": 0.59, "mean_states_per_eV_per_atom_in_ranges_from_the_fermi_level": {"−1.5 to 0 eV": 0.76, "−0.3 to 0 eV": 0.66, "0 to 0.3 eV": 0.6, "0 to 1.5 eV": 0.99}, "shares_at_the_fermi_level_percent": {"Ti 3d": 59, "Pt 5d": 14, "Co 3d": 11, "the rest": 17}, "states_at_the_fermi_level_per_eV_per_atom_of_its_element": {"Ti 3d": 0.76, "Co 3d": 0.38, "Pt 5d": 0.22}}, "ground_state": {"method": "r²SCAN", "program": "our DFT code", "energy_above_hull_meV_per_atom": 18, "magnetic_order": "ferrimagnetic", "kind_of_order_is_decided_in_this_method": false}, "notes_on_the_results": {"notes": ["Within 1.5 eV of the Fermi level the density of states, per eV and atom and averaged over about 0.1 eV, is highest (1.28) at +0.80 eV. Within 1.5 eV of the Fermi level it is lowest (0.59) at +0.25 eV.", "The remaining notes are on the crystal's structure and ground state.", "The crystal's relaxation began in space group Cmmm with 24 atoms in the primitive cell, and didn't keep that symmetry.", "The magnetic order is undecided, since the lowest states are too close to rank with confidence."]}, "run_times": {"this_property": ["Our DFT code, r²SCAN single point with density of states (24 atoms, 192 k-points, 828-point k-mesh for the density of states, spin-polarised): 21 min on 16 vCPUs (AMD EPYC)."]}}